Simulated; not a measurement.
{"formula": "CuAu3Al2", "space_group": "C2/m", "property": "Mössbauer parameters", "of": {"nucleus": "197Au"}, "method": {"name": "r²SCAN", "program": "dft", "known_error": "Those of linear gold(I) were 11 to 38% too small, and those of square-planar gold(III) up to 1.9 mm/s off, most of all where the measured one is near zero."}, "notes": ["Spin–orbit coupling is left out, which can move the gradients at and beside Au. In our tests it moved some heavy elements' by next to nothing, and Bi's in Bi₂Se₃ by over half.", "The line was fitted to shifts from −1.47 to +2.45 mm/s, so one outside that range may be further off."], "caution": "Some of these results are doubtful; see the notes after them.", "values": {"sites": {"Au1": {"isomer_shift_mm_per_s": null, "quadrupole_splitting_mm_per_s": -1.84, "Vzz_1e21_V_per_m2": -17.4, "asymmetry": 0.04, "Vzz_axis": "along its bonds to Al and Cu"}, "Au2": {"isomer_shift_mm_per_s": null, "quadrupole_splitting_mm_per_s": -0.97, "Vzz_1e21_V_per_m2": -8.79, "asymmetry": 0.5, "Vzz_axis": "towards a neighbouring Al"}, "Au3": {"isomer_shift_mm_per_s": null, "quadrupole_splitting_mm_per_s": -1.46, "Vzz_1e21_V_per_m2": -13.4, "asymmetry": 0.44, "Vzz_axis": "towards a neighbouring Al"}}}, "structure": {"cell": {"a": 11.956, "b": 4.807, "c": 7.27, "beta": 114.16}, "sites": [["Cu", "4i", 0.12, 0, 0.1201], ["Au", "4i", 0.04, 0, 0.7231], ["Au", "4i", 0.3062, 0, 0.9408], ["Au", "4i", 0.3569, 0, 0.3852], ["Al", "4i", 0.1914, 0, 0.5294], ["Al", "4i", 0.4663, 0, 0.7858]], "relaxed_in": "r²SCAN", "starting_structure": "a calculated one from the Alexandria database"}, "ground_state": {"method": "r²SCAN", "program": "dft", "energy_above_hull_meV_per_atom": 43, "magnetic_order": "none"}, "notes_on_the_results": {"notes": ["The parameters are for atoms at rest. Velocities are for the γ ray of 77.3 keV. The splitting has the sign of eQVzz, for the ground level's tabulated quadrupole moment Q of +547 mb (Stone, IAEA, INDC(NDS)-0833, 2021). A site's number counts its element's sites in the structure's order.", "At Au1 the isomer shift comes out as +3.08 mm/s.", "At Au2 the isomer shift comes out as +2.69 mm/s.", "At Au2, a coarser mesh of k-points changes the quadrupole splitting by 0.06 mm/s.", "At Au3 the isomer shift comes out as +3.56 mm/s.", "By Löwdin's projections in the DFT code, Au1's d orbitals hold 9.65 electrons, and dxy + dx²−y² − (dxz + dyz)/2 − dz² is +0.02, with z along the axis of Vzz; Au2's d orbitals hold 9.68 electrons, and dxy + dx²−y² − (dxz + dyz)/2 − dz² is +0.04, with z along the axis of Vzz; Au3's d orbitals hold 9.62 electrons, and dxy + dx²−y² − (dxz + dyz)/2 − dz² is +0.04, with z along the axis of Vzz. These counts move charge from anions to cations, so they compare only between sites with like neighbours, and to about 0.03 electron. A positive imbalance makes Vzz more positive, but uneven p orbitals, which aren't counted, often outweigh it.", "The isomer shift is against a source in Pt, from the density at the nucleus by a straight line that is fitted to the measured shifts of 12 sites. It misses those by nearly a fifth of their range, so the shift isn't given as a value."]}, "run_times": {"this_property": ["r²SCAN single point with electric field gradients (12 atoms, 1,215 k-points): 26 s on 16 vCPUs (Intel Xeon).", "r²SCAN single point with electric field gradients on a coarser k-mesh as a check (12 atoms, 480 k-points): 80 s on 4 vCPUs (Intel Xeon).", "r²SCAN single point (12 atoms, 525 k-points): 23 s on 16 vCPUs (AMD EPYC).", "Together these used 18 vCPU-minutes."]}}